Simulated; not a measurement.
{"material": "Ru(0001) on SiO₂(100) (rutile structure)", "family": "metal films on oxides and halides", "design": {"metal": "Ru(0001)", "substrate": "r-SiO2(100)"}, "interface": "Ru(0001) on SiO₂(100) (rutile structure)", "metal_structure": "hcp", "model": "A clean film on a clean face, at 0 K. It is strained to a common cell with at least six of its atoms to a layer, and never to a smaller one or a multiple of that, even where the two lattices match, so it usually meets the face at many different sites. The work of adhesion is the work to part them, or twice the metal's surface energy if that is less. The contact angle follows from it by the Young–Dupré equation.", "method": "r²SCAN+rVV10 with PAW at 450 eV, in the DFT code. The learned potential PET-MAD searched for the face's reconstruction and the film's placing, and DFT relaxed the lowest that it found, with the ceramic's lower half held and the film's outer layers rigid. There is no dipole correction. Each material's crystal and surface energy, and an insulator's band edges, were calculated once beforehand, and aren't among this design's timed runs.", "check_against_measurements": {"summary": "The work of adhesion was compared with published wetting, mostly read at second hand (Harding 1970, Ogino 1973, Li 1992, Gladkikh 2015, and others). Nearly all is of liquid drops, whose works were divided by 0.78, the median ratio of the liquids' measured tensions to the calculated surface energies. On 46 pairs, changes were 0.73 J/m² off, against 0.84 for predicting none, but changes of substrate alone were no better than predicting none, and Fe, Co and Ni on silica came out about 1 J/m² too low. So the least change is supported only for a change of metal. A single contact angle, fitted to all pairs, does better, at 0.60. Pairs that reacted in the laboratory were left out, though some are allowed here, such as Ti on MgO. The angle was not scored, and the height and the barrier are unchecked. Three pairs that were found later, on Y₂O₃ and BaTiO₃, were missed by 0.4 to 0.6 J/m², and leave those figures nearly as they are. Only 16 of the listed crystals were compared, so the rest are unchecked, as are films of Sb, Bi and compounds.", "properties": {"work of adhesion": {"bar": "missed, with an error in a change of 0.73 J/m² where at most 0.45 was allowed, and 73% of signs right where 80% were needed", "least_change_taken_as_resolved": "0.8 J/m²"}}, "failed": {"a work of adhesion's change between two substrates": "an error in a change of 0.68 J/m², against a bar of 0.45 and 0.60 for predicting no change"}}, "work_of_adhesion_J_per_m2": 0.43, "work_to_part_J_per_m2": 0.43, "work_to_part_before_sides_relax_J_per_m2": 0.45, "work_to_part_by_PET_MAD_J_per_m2": 0.11, "given_back_as_sides_relax_J_per_m2": {"film": 0.01, "ceramic": 0.01}, "contact_angle_degrees": 150, "metal_surface_energy_J_per_m2": 3.24, "ceramic_surface_energy_mean_of_both_faces_J_per_m2": 1.63, "first_layer_above_highest_ceramic_atom_angstrom": 2.79, "first_layer_to_nearest_ceramic_atom": {"Ru–O": {"least_angstrom": 2.78, "mean_angstrom": 3.14, "film_atoms": 11, "film_atoms_near_the_least": 6, "near_means_within_angstrom": 0.35}, "Ru–Si": {"least_angstrom": 3.73, "mean_angstrom": 3.96, "film_atoms": 11, "film_atoms_near_the_least": 9, "near_means_within_angstrom": 0.35}}, "in_the_top_angstrom_of_a_cell_of_the_bare_face": "1 O and 1 Si", "area_angstrom2": 66.8, "film_principal_strains": [0.0243, -0.0573], "angle_as_laid_between_film_shortest_in_plane_bond_and_face_shortest_repeat_degrees": 17.4, "k_mesh": [4, 3, 1], "electron_barrier_with_HSE06_edges_eV": 2.58, "ceramic_HSE06_gap_on_its_mesh_eV": 7.74, "barrier_range_over_the_middle_atoms_eV": 0.05, "barrier_definition": "The bulk's HSE06 conduction edge, lined up on the electrostatic potential at the slab's middle atoms, less the slab's r²SCAN+rVV10 Fermi level. The range is the span of those atoms' line-ups. That span is between single sites of a thin, relaxed slab, and isn't the mean's error. In 173 test designs the innermost atoms alone moved the mean by at most about 0.25 eV.", "bulk_HSE06_and_r2SCAN_edges_seconds_on_16_CPUs": 4, "crystals": ["SiO₂ is indexed in P42/mnm, with a = 4.175 Å, c = 2.668 Å, as DFT relaxed it. It started from the Crystallography Open Database's entry 9005796, which PET-MAD relaxed first."], "structure_relaxed_by_PET_MAD": {"cell_angstrom": [[-4.175, 5.336, 0.0], [-8.351, -5.336, 0.0], [0.0, 0.0, 28.247]], "elements": ["O", "O", "O", "O", "O", "O", "Si", "Si", "Si", "Si", "Si", "Si", "O", "O", "O", "O", "O", "O", "O", "O", "O", "O", "O", "O", "Si", "Si", "Si", "Si", "Si", "Si", "O", "O", "O", "O", "O", "O", "O", "O", "O", "O", "O", "O", "Si", "Si", "Si", "Si", "Si", "Si", "O", "O", "O", "O", "O", "O", "O", "O", "O", "O", "O", "O", "Si", "Si", "Si", "Si", "Si", "Si", "O", "O", "O", "O", "O", "O", "Ru", "Ru", "Ru", "Ru", "Ru", "Ru", "Ru", "Ru", "Ru", "Ru", "Ru", "Ru", "Ru", "Ru", "Ru", "Ru", "Ru", "Ru", "Ru", "Ru", "Ru", "Ru", "Ru", "Ru", "Ru", "Ru", "Ru", "Ru", "Ru", "Ru", "Ru", "Ru", "Ru", "Ru", "Ru", "Ru", "Ru", "Ru", "Ru", "Ru", "Ru", "Ru", "Ru", "Ru"], "positions_angstrom": [[-7.774, -1.336, 5.5], [-3.599, 4.0, 5.5], [-3.599, 1.332, 5.5], [-7.774, 1.332, 5.5], [-7.774, -4.003, 5.5], [-3.599, -1.336, 5.5], [-8.251, 2.666, 6.406], [-8.251, -2.669, 6.406], [-12.426, -0.002, 6.406], [-4.075, -0.002, 6.406], [-8.251, -0.002, 6.406], [-4.075, 2.666, 6.406], [-5.099, -1.334, 7.15], [-9.274, -1.334, 7.15], [-9.274, -4.002, 7.15], [-5.099, 1.333, 7.15], [-9.274, 1.333, 7.15], [-5.099, 4.001, 7.15], [-7.115, -2.668, 7.694], [-2.939, 2.667, 7.694], [-2.939, -0.001, 7.694], [-7.115, -0.001, 7.694], [-11.29, -0.001, 7.694], [-7.115, 2.667, 7.694], [-6.256, -1.334, 8.477], [-10.431, -1.334, 8.477], [-2.08, 1.334, 8.477], [-6.256, 1.334, 8.477], [-10.431, 1.334, 8.477], [-6.256, 4.002, 8.477], [-5.452, -2.668, 9.29], [-9.628, -2.668, 9.29], [-1.277, 0.0, 9.29], [-5.452, 0.0, 9.29], [-9.628, 0.0, 9.29], [-5.452, 2.668, 9.29], [-7.535, -1.334, 9.805], [-3.365, 4.002, 9.81], [-3.365, 1.336, 9.806], [-7.534, 1.333, 9.804], [-7.538, -4.003, 9.806], [-3.363, -1.334, 9.802], [-8.366, 2.668, 10.564], [-8.365, -2.669, 10.569], [-12.544, -0.0, 10.572], [-4.193, 0.001, 10.565], [-8.363, -0.002, 10.567], [-4.195, 2.67, 10.571], [-5.052, -1.333, 11.375], [-9.227, -1.336, 11.373], [-9.23, -4.005, 11.381], [-5.055, 1.341, 11.384], [-9.225, 1.332, 11.373], [-5.056, 4.005, 11.391], [-7.214, -2.669, 11.948], [-3.042, 2.669, 11.955], [-3.043, 0.001, 11.938], [-7.212, -0.0, 11.956], [-11.389, 0.0, 11.954], [-7.214, 2.669, 11.948], [-6.19, -1.333, 12.646], [-10.365, -1.336, 12.645], [-2.028, 1.34, 12.643], [-6.199, 1.341, 12.651], [-10.366, 1.331, 12.636], [-6.215, 4.011, 12.648], [-5.677, -2.674, 13.566], [-9.851, -2.672, 13.568], [-1.56, 0.009, 13.6], [-5.676, 0.009, 13.577], [-9.852, -0.009, 13.571], [-5.718, 2.684, 13.602], [-7.694, 1.11, 16.383], [-10.343, 1.622, 16.363], [-12.234, -0.344, 16.365], [-14.136, -2.292, 16.306], [-11.111, 4.03, 16.381], [-12.997, 2.09, 16.351], [-14.886, 0.146, 16.318], [-8.45, 3.529, 16.365], [-13.751, 4.531, 16.342], [-15.657, 2.568, 16.361], [-17.564, 0.61, 16.329], [-7.246, 2.592, 18.438], [-9.914, 3.068, 18.461], [-11.813, 1.135, 18.436], [-13.718, -0.822, 18.424], [-10.667, 5.498, 18.455], [-12.581, 3.557, 18.437], [-14.47, 1.606, 18.44], [-16.358, -0.319, 18.419], [-9.162, 0.642, 18.449], [-11.047, -1.294, 18.443], [-17.132, 2.095, 18.414], [-7.665, 1.123, 20.619], [-10.322, 1.608, 20.619], [-12.22, -0.332, 20.619], [-14.118, -2.272, 20.619], [-11.081, 4.034, 20.619], [-12.979, 2.093, 20.619], [-14.877, 0.153, 20.619], [-8.424, 3.549, 20.619], [-13.738, 4.519, 20.619], [-15.636, 2.578, 20.619], [-17.534, 0.638, 20.619], [-7.285, 2.578, 22.746], [-9.942, 3.064, 22.746], [-11.84, 1.123, 22.746], [-13.738, -0.817, 22.746], [-10.702, 5.489, 22.746], [-12.6, 3.548, 22.746], [-14.497, 1.608, 22.746], [-16.395, -0.332, 22.746], [-9.183, 0.638, 22.746], [-11.081, -1.302, 22.746], [-17.154, 2.093, 22.746]]}, "structure_relaxed_by_DFT": {"cell_angstrom": [[-4.175, 5.336, 0.0], [-8.351, -5.336, 0.0], [0.0, 0.0, 28.247]], "elements": ["O", "O", "O", "O", "O", "O", "Si", "Si", "Si", "Si", "Si", "Si", "O", "O", "O", "O", "O", "O", "O", "O", "O", "O", "O", "O", "Si", "Si", "Si", "Si", "Si", "Si", "O", "O", "O", "O", "O", "O", "O", "O", "O", "O", "O", "O", "Si", "Si", "Si", "Si", "Si", "Si", "O", "O", "O", "O", "O", "O", "O", "O", "O", "O", "O", "O", "Si", "Si", "Si", "Si", "Si", "Si", "O", "O", "O", "O", "O", "O", "Ru", "Ru", "Ru", "Ru", "Ru", "Ru", "Ru", "Ru", "Ru", "Ru", "Ru", "Ru", "Ru", "Ru", "Ru", "Ru", "Ru", "Ru", "Ru", "Ru", "Ru", "Ru", "Ru", "Ru", "Ru", "Ru", "Ru", "Ru", "Ru", "Ru", "Ru", "Ru", "Ru", "Ru", "Ru", "Ru", "Ru", "Ru", "Ru", "Ru", "Ru", "Ru", "Ru", "Ru"], "positions_angstrom": [[-7.774, -1.336, 5.5], [-3.599, 4.0, 5.5], [-3.599, 1.332, 5.5], [-7.774, 1.332, 5.5], [-7.774, -4.003, 5.5], [-3.599, -1.336, 5.5], [-8.251, 2.666, 6.406], [-8.251, -2.669, 6.406], [-12.426, -0.002, 6.406], [-4.075, -0.002, 6.406], [-8.251, -0.002, 6.406], [-4.075, 2.666, 6.406], [-5.099, -1.334, 7.15], [-9.274, -1.334, 7.15], [-9.274, -4.002, 7.15], [-5.099, 1.333, 7.15], [-9.274, 1.333, 7.15], [-5.099, 4.001, 7.15], [-7.115, -2.668, 7.694], [-2.939, 2.667, 7.694], [-2.939, -0.001, 7.694], [-7.115, -0.001, 7.694], [-11.29, -0.001, 7.694], [-7.115, 2.667, 7.694], [-6.256, -1.334, 8.477], [-10.431, -1.334, 8.477], [-2.08, 1.334, 8.477], [-6.256, 1.334, 8.477], [-10.431, 1.334, 8.477], [-6.256, 4.002, 8.477], [-5.452, -2.668, 9.29], [-9.628, -2.668, 9.29], [-1.277, 0.0, 9.29], [-5.452, 0.0, 9.29], [-9.628, 0.0, 9.29], [-5.452, 2.668, 9.29], [-7.533, -1.334, 9.78], [-3.361, 4.002, 9.782], [-3.362, 1.336, 9.78], [-7.534, 1.333, 9.779], [-7.535, -4.002, 9.78], [-3.36, -1.334, 9.777], [-8.349, 2.668, 10.58], [-8.347, -2.669, 10.584], [-12.525, 0.0, 10.584], [-4.176, 0.001, 10.58], [-8.347, -0.001, 10.582], [-4.176, 2.669, 10.584], [-5.038, -1.333, 11.355], [-9.212, -1.335, 11.354], [-9.214, -4.004, 11.358], [-5.039, 1.339, 11.361], [-9.211, 1.332, 11.354], [-5.039, 4.004, 11.364], [-7.193, -2.669, 11.924], [-3.02, 2.668, 11.927], [-3.021, 0.001, 11.918], [-7.192, 0.0, 11.93], [-11.368, 0.0, 11.925], [-7.193, 2.67, 11.922], [-6.167, -1.333, 12.656], [-10.344, -1.338, 12.653], [-2.001, 1.336, 12.653], [-6.174, 1.338, 12.66], [-10.344, 1.33, 12.651], [-6.184, 4.006, 12.655], [-5.645, -2.672, 13.537], [-9.82, -2.673, 13.539], [-1.504, 0.004, 13.556], [-5.641, 0.007, 13.544], [-9.823, -0.008, 13.542], [-5.677, 2.68, 13.565], [-7.682, 1.111, 16.373], [-10.339, 1.618, 16.368], [-12.229, -0.344, 16.357], [-14.129, -2.291, 16.322], [-11.111, 4.031, 16.377], [-12.981, 2.09, 16.347], [-14.888, 0.145, 16.334], [-8.43, 3.529, 16.359], [-13.739, 4.529, 16.349], [-15.656, 2.569, 16.356], [-17.547, 0.613, 16.337], [-7.251, 2.583, 18.428], [-9.905, 3.07, 18.441], [-11.813, 1.128, 18.422], [-13.704, -0.817, 18.416], [-10.668, 5.494, 18.442], [-12.569, 3.553, 18.422], [-14.466, 1.61, 18.428], [-16.356, -0.329, 18.409], [-9.147, 0.643, 18.432], [-11.053, -1.299, 18.429], [-17.117, 2.094, 18.405], [-7.669, 1.119, 20.582], [-10.326, 1.604, 20.582], [-12.224, -0.336, 20.582], [-14.122, -2.277, 20.582], [-11.085, 4.029, 20.582], [-12.983, 2.089, 20.582], [-14.881, 0.148, 20.582], [-8.428, 3.544, 20.582], [-13.742, 4.514, 20.582], [-15.64, 2.574, 20.582], [-17.538, 0.634, 20.582], [-7.29, 2.574, 22.71], [-9.947, 3.059, 22.71], [-11.845, 1.119, 22.71], [-13.743, -0.822, 22.71], [-10.706, 5.484, 22.71], [-12.604, 3.544, 22.71], [-14.502, 1.604, 22.71], [-16.4, -0.337, 22.71], [-9.188, 0.634, 22.71], [-11.086, -1.307, 22.71], [-17.159, 2.089, 22.71]]}, "run_times": ["search of a film's placings with PET-MAD (116 atoms): 83 s on 16 vCPUs (AMD EPYC).", "r²SCAN+rVV10 relaxation of a slab, 5 runs (44 to 116 atoms): 30 to 210 s each on 16 vCPUs (AMD EPYC).", "r²SCAN+rVV10 levels of a slab (116 atoms): 82 s on 16 vCPUs (AMD EPYC)."]}